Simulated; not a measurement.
{"formula": "C16H14MnN8", "space_group": "P2_1/c", "property": "electric field gradients and quadrupole couplings", "method": {"name": "r²SCAN+rVV10", "program": "dft", "known_error": "In our tests on 74 crystals, none a known magnet or with a U, 83 quadrupole couplings lay typically 10% from the measured ones, but small ones can be far off, and in four salts with nearly degenerate d orbitals Fe's Mössbauer splittings were mostly 1.6 to 3 times too large."}, "notes": ["The gradients are for atoms at rest. Vzz is the tensor's principal value of largest size. A coupling is the size of eQVzz/h, for the isotope's tabulated quadrupole moment Q (Stone, IAEA, INDC(NDS)-0833, 2021). A site's number counts its element's sites in the structure's order.", "The gradients are those of the magnetic state, whose order, uneven filling of the orbitals or slight distortion can give a site a gradient or an asymmetry that the structure's symmetry forbids. Where it makes a site's atoms differ, the largest is given. An NQR line leaves out the hyperfine field of that order, which would split it.", "Our tests had no ²H, and no ¹⁴N in a molecule. Where water or a CH₃, NH₃ or NH₄ group turns, a measured coupling is an average, and can be far smaller.", "The remaining notes are on the crystal's structure and ground state.", "Without a U, the gap in r²SCAN+rVV10 of a compound with moments on an open d shell can be several times too narrow.", "r²SCAN+rVV10 can choose the wrong magnetic order, or give one to a crystal that really has none."], "caution": "Some of these results are doubtful; see the notes after them.", "structure": {"cell": {"a": 8.342, "b": 13.992, "c": 7.32, "beta": 103.71}, "sites": [["Mn", "2a", 0, 0, 0], ["C", "4e", 0.0877, 0.2185, -0.019], ["C", "4e", 0.1674, 0.5755, 0.9361], ["C", "4e", 0.2075, 0.595, 0.2521], ["C", "4e", 0.1743, 0.1968, 0.521], ["C", "4e", 0.3128, 0.1307, 0.1303], ["C", "4e", 0.3382, 0.1986, 0.6235], ["C", "4e", 0.4074, 0.2123, 0.1775], ["C", "4e", 0.435, 0.1086, 0.6739], ["N", "4e", 0.1166, 0.5406, 0.7887], ["N", "4e", 0.1949, 0.5785, 0.405], ["N", "4e", 0.1547, 0.1329, 0.0352], ["N", "4e", 0.2313, 0.6197, 0.0907], ["H", "4e", -0.0406, 0.218, 0.9043], ["H", "4e", 0.1153, 0.1296, 0.4715], ["H", "4e", 0.3637, 0.0602, 0.1705], ["H", "4e", 0.3789, 0.0642, 0.7651], ["H", "4e", 0.5654, 0.5668, 0.9525], ["H", "4e", 0.4377, 0.623, 0.7522], ["H", "4e", 0.4665, 0.7065, 0.2411]], "relaxed_in": "r²SCAN+rVV10", "starting_structure": "a measured one from the Crystallography Open Database"}, "values": {"sites": {"Mn": {"Vzz_1e21_V_per_m2": 2.32, "asymmetry": 0.49, "Vzz_axis": "towards a neighbouring N", "isotope": "55Mn", "quadrupole_coupling_size_MHz": 18.5, "highest_NQR_line_MHz": 5.33}, "C1": {"Vzz_1e21_V_per_m2": 3.05, "asymmetry": 0.75}, "C2": {"Vzz_1e21_V_per_m2": -2.72, "asymmetry": 0.18}, "C3": {"Vzz_1e21_V_per_m2": -2.76, "asymmetry": 0.2}, "C4": {"Vzz_1e21_V_per_m2": 2.68, "asymmetry": 0.12}, "C5": {"Vzz_1e21_V_per_m2": 3.02, "asymmetry": 0.73}, "C6": {"Vzz_1e21_V_per_m2": 3.97, "asymmetry": 0.21}, "C7": {"Vzz_1e21_V_per_m2": 2.8, "asymmetry": 0.04}, "C8": {"Vzz_1e21_V_per_m2": 0.78, "asymmetry": 0.63}, "N1": {"Vzz_1e21_V_per_m2": -2.87, "asymmetry": 0.83, "isotope": "14N", "quadrupole_coupling_size_MHz": 1.42, "highest_NQR_line_MHz": 1.36}, "N2": {"Vzz_1e21_V_per_m2": -3.24, "asymmetry": 0.67, "isotope": "14N", "quadrupole_coupling_size_MHz": 1.6, "highest_NQR_line_MHz": 1.47}, "N3": {"Vzz_1e21_V_per_m2": -7.36, "asymmetry": 0.16, "isotope": "14N", "quadrupole_coupling_size_MHz": 3.64, "highest_NQR_line_MHz": 2.87}, "N4": {"Vzz_1e21_V_per_m2": 7.97, "asymmetry": 0.39, "isotope": "14N", "quadrupole_coupling_size_MHz": 3.94, "highest_NQR_line_MHz": 3.34}, "H1": {"Vzz_1e21_V_per_m2": 2.81, "asymmetry": 0.08, "isotope": "2H", "quadrupole_coupling_size_MHz": 0.194, "highest_NQR_line_MHz": 0.149}, "H2": {"Vzz_1e21_V_per_m2": 2.87, "asymmetry": 0.07, "isotope": "2H", "quadrupole_coupling_size_MHz": 0.198, "highest_NQR_line_MHz": 0.152}, "H3": {"Vzz_1e21_V_per_m2": 2.8, "asymmetry": 0.07, "isotope": "2H", "quadrupole_coupling_size_MHz": 0.194, "highest_NQR_line_MHz": 0.149}, "H4": {"Vzz_1e21_V_per_m2": 2.75, "asymmetry": 0.02, "isotope": "2H", "quadrupole_coupling_size_MHz": 0.19, "highest_NQR_line_MHz": 0.144}, "H5": {"Vzz_1e21_V_per_m2": 2.79, "asymmetry": 0.03, "isotope": "2H", "quadrupole_coupling_size_MHz": 0.193, "highest_NQR_line_MHz": 0.146}, "H6": {"Vzz_1e21_V_per_m2": 2.76, "asymmetry": 0.04, "isotope": "2H", "quadrupole_coupling_size_MHz": 0.191, "highest_NQR_line_MHz": 0.145}, "H7": {"Vzz_1e21_V_per_m2": 2.83, "asymmetry": 0.07, "isotope": "2H", "quadrupole_coupling_size_MHz": 0.196, "highest_NQR_line_MHz": 0.15}}}, "ground_state": {"method": "r²SCAN+rVV10", "program": "dft", "energy_above_hull_meV_per_atom": 220, "magnetic_order": "antiferromagnetic"}, "notes_on_the_results": {"notes": ["By Löwdin's projections, Mn's d orbitals hold 5.20 electrons, and dxy + dx²−y² − (dxz + dyz)/2 − dz² is +0.03, with z along the axis of Vzz. These counts move charge from anions to cations, so they compare only between sites with like neighbours, and to about 0.03 electron. A positive imbalance makes Vzz more positive, but uneven p orbitals, which aren't counted, often outweigh it.", "Where the asymmetry is near 1, Vzz's sign and axis say little.", "The remaining notes are on the crystal's structure and ground state.", "The crystal's relaxation moved far from the starting structure.", "Its volume ends 8% smaller and its cell's a ends 12% shorter than in the measured structure from which it began. The calculation leaves out thermal and zero-point expansion.", "The spins lie 7.3 Å or more apart and hardly couple, so they would be paramagnetic at all but the lowest temperatures."]}, "run_times": {"this_property": ["r²SCAN+rVV10 single point with electric field gradients (156 atoms, 24 k-points, spin-polarised): 8.7 min on 16 vCPUs (AMD EPYC).", "r²SCAN+rVV10 single point (156 atoms, 24 k-points, spin-polarised): 13 min on 16 vCPUs (AMD EPYC).", "Together these used 5.7 vCPU-hours."]}}